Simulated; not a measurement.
{"formula": "Li3Mn2Cl8", "space_group": "C2/m", "property": "Bader charges", "method": {"name": "r²SCAN+U (U = 1.7 eV on Mn), with Bader's analysis of the density", "program": "our DFT code", "known_error": "In our tests on over 100 crystals, our DFT code's and VASP's mean charges of an element differed by 0.01 e in the median, and by about 0.3 e at most, in perchlorates, where our DFT code's match a calculation with all the electrons."}, "notes": ["Sites are numbered by element in the order of the structure's list, and are given only where an element's atoms differ by 0.05 e or more.", "A Bader charge is not an oxidation state: in a salt it's usually smaller, and in an alloy it also counts how the atoms share the space.", "Our own script averages the atoms' charges, and gives any maximum of the density on a bond between two like atoms of a non-metal or metalloid to those atoms.", "Electrons between the atoms, as in an electride, count as an atom's unless the density has a maximum there.", "The remaining notes are on the crystal's structure and ground state.", "r²SCAN+U can choose the wrong magnetic order, or give one to a crystal that really has none."], "caution": "The crystal's structure or ground state is in some doubt; see the notes after the results.", "values": {"mean_charges_e": {"Li": 0.91, "Mn": 1.54, "Cl": -0.73}, "charges_of_unlike_sites_e": {"Cl1": -0.75, "Cl2": -0.68, "Cl3": -0.74}, "mean_basin_volumes_Å3": {"Li": 3.6, "Mn": 10.4, "Cl": 29.7}}, "structure": {"cell": {"a": 12.306, "b": 7.345, "c": 6.242, "beta": 106.62}, "sites": [["Li", "2a", 0, 0, 0], ["Li", "4h", 0, 0.2567, 0.5], ["Mn", "4i", 0.2521, 0, 0.5078], ["Cl", "4i", 0.1228, 0, 0.7295], ["Cl", "4i", 0.3748, 0, 0.2824], ["Cl", "8j", 0.1312, 0.2424, 0.2606]], "relaxed_in": "r²SCAN+U (U = 1.7 eV on Mn)", "starting_structure": "a calculated one from the Alexandria database"}, "ground_state": {"method": "r²SCAN+U", "program": "our DFT code", "energy_above_hull_meV_per_atom": 43, "magnetic_order": "ferromagnetic"}, "notes_on_the_results": {"notes": ["The remaining notes are on the crystal's structure and ground state.", "The crystal comes out as a metal with its U, which suits insulators: a U favours moments, and an order of charges or orbitals that would open a gap can be missed."]}, "run_times": {"this_property": ["Our DFT code, r²SCAN+U single point with Bader charges (13 atoms, 384 k-points, spin-polarised): 72 s on 16 vCPUs (Intel Xeon)."]}}